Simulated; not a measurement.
{"reaction": "[MoF₅(OH)]⁻ + e⁻ ⇌ [MoF₅(OH)]²⁻", "what": "Reduction of Mo(V) with 5 × fluoride, at a net charge of −1, to Mo(IV), with no proton", "ligand": {"name": "fluoride", "as_a_neutral_molecule": "HF", "SMILES_without_its_movable_protons,_and_with_its_donors_numbered": "[F-:1]"}, "about": "An equilibrium in water at 25 °C and infinite dilution, of the sort that decides what wet etches, cleans and polishes dissolve and keep in solution. A complex here has one central atom, and is given in its lowest form found, with whatever number of bound waters that has. Ions and ligands are crossed to fill series, so many of these species would really precipitate, polymerise or react further, or form too slowly to be seen, and none of that is considered.", "series": ["Reduction of M(V) with 5 × fluoride, at a net charge of −1, to M(IV), with no proton", "Reduction of Mo(V) with 5 × L, at a net charge of −1, to Mo(IV), with no proton", "Reduction of Mo(V) with n × fluoride, at a net charge of −1, to Mo(IV), with no proton", "Reduction of Mo(V) with 5 × fluoride, at a net charge of q, to Mo(IV), with no proton"], "method": {"solvent": "There are two models of the water, both inside a continuum. The fuller one gives each solute 12 explicit outer waters, beyond any that are bound to its centre. The other has no outer waters. The continuum has no hydrogen bonds, and hydrates small or highly charged ions too weakly, so without outer waters a reaction that neutralises charge is often too favourable by many powers of ten.", "structures": "The learned potential OrbMol-v2, with a cheap continuum and corrections from DFT, searched the number of bound waters, the donors, the protons' places, the shape and the conformation. The lowest forms were then relaxed in B3LYP-D4 by PySCF, in C-PCM water with SMD's radii, with def2-SVP on H to F, def2-TZVP on heavier atoms (less the main groups' f functions), and diffuse functions on N, chalcogens and halogens. They were ranked by their free energy in ωB97M-V, the main method, less 8 kJ/mol for each bound water, which is our estimate of its gain from outer waters. The lowest was given outer waters, as were any close second and any likely form with one or two more bound waters, which may last only among outer ones. The lowest of those was then taken, by that method and the potential's vibrations, or by DFT's own where those were in doubt. It's used in every method. The model with no outer waters uses the form from which that cluster was begun, which needn't be its own lowest. Except under its clusters, a species is described below as it is with no outer waters.", "outer_waters": "The learned potential searched about 250 arrangements of the outer waters on that form, and B3LYP-D4 relaxed the whole of the likeliest cluster in which the solute keeps its protons and ligands. Its vibrations are from one-sided differences of DFT's forces, less the potential's estimate of their anharmonic error. A solute X has the chemical potential of X(H₂O)₁₂, less that of (H₂O)₁₂ at a twelfth of the liquid's concentration. One minimum so stands for the liquid's many arrangements. Bound waters may come off as it relaxes, which leaves more than 12 outer ones, and those further ones are subtracted at water's own chemical potential. The solute's conformation isn't searched again among the waters, so it may keep an inner hydrogen bond that they would really open. A free ligand, or an ion with only water's ligands, usually has the mean of two or three independent searches. Any CCSD(T) value with outer waters is ωB97M-V's, plus what CCSD(T) changes in the reaction without them, in which each proton is for this counted as H₃O⁺ less H₂O. There is none if a species has another form among the waters.", "free_energies": "All methods share the terms for nuclear motion: a rigid rotor with B3LYP-D4's unscaled harmonic vibrations, from differences of its forces, with Grimme's free-rotor entropy for modes under about 100 cm⁻¹. Small imaginary wavenumbers, which waters' nearly free turns often give, count as real. The terms include the spin's multiplicity and the symmetry number, which for a complex and its clusters is that of its donors on the nearest ideal polyhedron, halved if it's chiral and its ligand isn't. A linear complex has the whole molecule's, if that is larger. Other forms, conformers and orbital degeneracy aren't counted. Solutes are at 1 mol/L, and water is the pure liquid.", "stand_ins": "So it searched again, with a closed-shell element standing in for the centre, for the forms and outer waters of [MoF₅(OH)]⁻, and for the forms and outer waters of [MoF₅(OH)]²⁻. DFT relaxed both results with the real element, and the second was taken if it was clearly lower or a new form.", "energies": "Final energies are single points by PySCF, in the def2-TZVPD basis with density fitting, in SMD's continuum of water at 25 °C, with SMD18's radii for Br and I and at least 2 Å for each metal. Elements past Kr have def2's scalar-relativistic core potentials, and there is no other relativity, no spin–orbit coupling and no counterpoise correction. The second continuum is C-PCM, with 1.2 times the van der Waals radii (1.32 Å for H, and at least 2.4 Å for metals) and no surface tensions. The values in a vacuum are on the same structures. There most ions with two or more negative charges don't bind their last electrons, which only the basis holds in. Open shells are unrestricted. Several fillings of the centre's open shell were tried where its levels lie close.", "water": "With outer waters, a water molecule's chemical potential is the step from (H₂O)₁₂ to (H₂O)₁₃, by the means of about 16 searches of each. Without them, it's that of one molecule in the continuum, at 55.34 mol/L.", "protons": "With outer waters, the proton's chemical potential is calculated, as the step from (H₂O)₁₂ to H⁺(H₂O)₁₂. Without them it isn't calculated: its hydration free energy is −1112.5 kJ/mol, which Tissandier and colleagues derived from measurements (as given by Kelly, Cramer and Truhlar, J. Phys. Chem. B 111, 408).", "electrons": "The electron is at the standard hydrogen electrode, with H₂ gas at 1 bar calculated in the same method.", "properties": "Charges, spins and Wiberg's bond orders are of ωB97M-V's orbitals in SMD, in intrinsic atomic orbitals that are built on the free atoms' Hartree–Fock orbitals. The frontier levels are that calculation's too, where the lowest empty one is often a diffuse state, and the dipole is about the centre of mass.", "tests": "Of 464 species that were searched again with twice the starts, 13 came out over 14 kJ/mol lower with outer waters, which is 2.5 powers of ten in a constant, and 13 as much higher. The largest fall was 25 kJ/mol. Of 925 searches of outer waters on ions that had several, 1 ended over 25 kJ/mol above their middle one, or the lower of two. Such a stray is left out, but wouldn't be noticed in a complex with a ligand, which nearly always has only one. In 189 reactions with no outer waters, ωB97M-V/def2-QZVPPD was 2.9 kJ/mol from the main method on average (4.2% of their free energies' mean size). In 189 reactions with no outer waters, ωB97M-V by Psi4 was 0.9 kJ/mol from the main method on average (1.3% of their free energies' mean size).", "runs": "The runs below include those on rival forms, whose warnings needn't apply to the forms that are used."}, "no_value_with_outer_waters": "No cluster of [MoF₅(OH)]⁻ lasted in DFT: in 5 attempts, a hydroxide or hydronium ion split off.", "results": [{"model": "with no outer waters", "equation": "[MoF₅(OH)]⁻ + e⁻ ⇌ [MoF₅(OH)]²⁻", "known_error": "Against 76 potentials that were measured, or follow from measured constants, ωB97M-V's values with no outer waters were 0.47 V off on average (83% of their mean size), with a mean error of +0.43. The other methods' average misses were: PBE0-D3(BJ) 0.36, r²SCAN-D4 0.27, LC-ωPBE-D3(BJ) 0.44, CCSD(T) 0.29 (on 12). Between like-charged cases that differ only in the ion or the ligand, the 104 changes were off by 29% of their measured mean size, and 99% of the 83 of 0.2 V or more had the right sign. Within one oxidation state, the 46 changes were off by 18% of their measured mean size, and 100% of the 35 of 0.2 V or more had the right sign. The check of ωB97M-V, whose marks were 0.3 V, 50% and 85%, was missed. For the 4 with this case's charges, the mean error was +0.18. Too few have this ion or this ligand to give an error for those.", "standard potential against the hydrogen electrode, in V": {"ωB97M-V": 0.37, "PBE0-D3(BJ)": 0.05, "r²SCAN-D4": -0.26, "LC-ωPBE-D3(BJ)": 0.26}, "agreement": "The 4 methods differ in sign, and span 0.63, or 170% of ωB97M-V's value. They share the structures and the model of the water, whose errors aren't in that spread.", "in_another_continuum": {"ωB97M-V in C-PCM": 0.32}}], "free_energy's_parts_kJ_per_mol, with H₂ as the reductant": {"ωB97M-V energy in a vacuum": 1700.5, "ωB97M-V SMD solvation": -605.2, "the protons' cited hydration": -1112.5, "B3LYP-D4 nuclear motion, with spin and symmetry": -18.5, "total with no outer waters": -35.7}, "species": [{"species": "[MoF₅(OH)]⁻", "spin": "doublet", "spins_tried": ["doublet"], "ωB97M-V_⟨S²⟩": 0.754, "coordination_number": 6, "shape": "octahedral", "opposite_each_other": ["F and F", "F and F", "F and OH"], "bonds_to_the_centre": [{"donor": "F", "B3LYP-D4_lengths_Å": [1.904, 1.928, 1.936, 1.936, 1.943], "ωB97M-V_bond_orders": [0.64, 0.61, 0.59, 0.59, 0.58]}, {"donor": "OH", "B3LYP-D4_lengths_Å": [1.805], "ωB97M-V_bond_orders": [1.16]}], "ωB97M-V_charges_e": {"Mo": 2.09, "F, on average": -0.58, "OH": -0.18}, "ωB97M-V_spin_on_the_centre": 0.88, "most_positive_proton": {"on": "O", "ωB97M-V_charge_e": 0.459, "B3LYP-D4_bond_length_Å": 0.972}, "ωB97M-V_levels_eV": {"highest filled": -9.116, "lowest empty": -0.965}, "ωB97M-V_dipole_D": 6.39, "ωB97M-V_SMD_solvation_energy_kJ_per_mol": -249.0, "B3LYP-D4_zero_point_energy_kJ_per_mol": 57.9, "symmetry_number": 4, "searched": {"relaxations by the learned potential": 352, "constitutions ranked by DFT": 10, "forms that DFT began to relax": 18}, "B3LYP-D4_harmonic_wavenumbers_cm⁻¹": "52 91 144 198 209 221 229 264 269 360 370 513 517 546 552 600 772 3775", "B3LYP-D4_atoms_Å": "Mo 0.000 0.000 0.000; F 0.004 0.717 1.790; F 1.926 -0.173 0.104; F -0.050 -1.739 0.774; F -1.933 -0.076 0.072; F -0.010 -0.958 -1.691; O 0.049 1.580 -0.872; H 0.085 2.195 -1.624"}, {"species": "[MoF₅(OH)]²⁻", "spin": "triplet", "spins_tried": ["triplet", "singlet"], "ωB97M-V_⟨S²⟩": 2.007, "coordination_number": 6, "shape": "octahedral", "opposite_each_other": ["F and F", "F and F", "F and OH"], "bonds_to_the_centre": [{"donor": "F", "B3LYP-D4_lengths_Å": [1.969, 1.969, 1.998, 2.026, 2.026], "ωB97M-V_bond_orders": [0.55, 0.55, 0.49, 0.46, 0.45]}, {"donor": "OH", "B3LYP-D4_lengths_Å": [1.944], "ωB97M-V_bond_orders": [0.79]}], "ωB97M-V_charges_e": {"Mo": 1.86, "F, on average": -0.67, "OH": -0.48}, "ωB97M-V_spin_on_the_centre": 1.8, "most_positive_proton": {"on": "O", "ωB97M-V_charge_e": 0.387, "B3LYP-D4_bond_length_Å": 0.972}, "ωB97M-V_levels_eV": {"highest filled": -7.776, "lowest empty": 0.363}, "ωB97M-V_dipole_D": 3.27, "ωB97M-V_SMD_solvation_energy_kJ_per_mol": -854.2, "B3LYP-D4_zero_point_energy_kJ_per_mol": 56.8, "symmetry_number": 4, "searched": {"relaxations by the learned potential": 704, "constitutions ranked by DFT": 10, "forms that DFT began to relax": 29}, "B3LYP-D4_harmonic_wavenumbers_cm⁻¹": "137 146 166 172 174 209 214 243 248 325 445 455 462 492 508 604 749 3744", "B3LYP-D4_atoms_Å": "Mo 0.000 0.000 0.000; F -1.566 -1.053 0.738; F -1.152 0.703 -1.435; F 1.077 -0.509 1.568; F -0.555 1.601 1.059; F 1.573 1.033 -0.751; O 0.561 -1.546 -1.037; H -0.006 -2.329 -0.934", "its_clusters_with_outer_waters": [{"hydrogen_bonds_given_to_the_outer_waters": 1, "hydrogen_bonds_taken_from_them": 8, "ωB97M-V_charge_on_them_e": -0.41, "B3LYP-D4_bonds_to_the_centre_Å": {"F": [1.961, 1.971, 2.001, 2.018, 2.046], "OH": [1.931]}, "ωB97M-V_chemical_potential_less_that_with_no_outer_waters_kJ_per_mol": -21.1}], "the_first_cluster's_B3LYP-D4_atoms_Å": "Mo 0.000 0.000 0.000; F -1.469 -0.544 1.272; F -1.304 0.918 -1.159; F 1.321 -0.683 1.279; F 0.146 1.748 0.963; F 1.507 0.596 -1.249; O -0.114 -1.654 -0.991; H -0.823 -2.315 -0.785; O 1.991 -3.364 -1.187; H 1.966 -3.783 -2.061; H 1.248 -2.710 -1.197; O -2.015 -3.593 -0.534; H -2.327 -3.945 -1.381; H -2.737 -2.990 -0.208; O 0.280 -4.761 0.614; H 0.950 -4.407 -0.010; H -0.569 -4.417 0.263; O 0.811 -2.997 2.728; H 0.610 -3.642 2.011; H 0.991 -2.163 2.253; O -0.132 -1.580 -3.753; H 0.241 -0.687 -3.937; H -0.086 -1.642 -2.771; O -3.708 -1.687 0.348; H -3.806 -1.188 -0.498; H -2.948 -1.236 0.783; O 1.847 3.712 0.208; H 1.699 4.442 0.826; H 1.222 3.011 0.498; O 0.984 0.974 -3.854; H 1.833 1.028 -4.318; H 1.220 0.902 -2.900; O -3.641 -0.195 -1.988; H -2.812 0.260 -1.724; H -3.379 -0.777 -2.746; O -2.821 -1.747 -4.085; H -3.033 -2.685 -3.968; H -1.830 -1.696 -4.007; O -5.665 1.551 -2.626; H -4.938 0.926 -2.386; H -6.315 1.456 -1.915; O 3.685 -1.065 -1.395; H 3.233 -1.931 -1.323; H 2.947 -0.423 -1.344"}], "run_times": ["a search by a learned potential (OrbMol-v2, with a cheap continuum), with single points and forces by B3LYP-D4 in C-PCM water in PySCF, 3 runs (8 to 11 atoms): 88 to 250 s each on 8 vCPUs (AMD EPYC, Intel Xeon).", "relaxation of the likeliest forms by B3LYP-D4 in C-PCM water, in PySCF, 5 runs (8 to 11 atoms): 247 to 556 s each on 8 vCPUs (AMD EPYC, Intel Xeon).", "a search by a learned potential (OrbMol-v2, with a cheap continuum and a closed-shell stand-in for the centre), with single points and forces by B3LYP-D4 in C-PCM water in PySCF, 3 runs (8 to 11 atoms): 95 to 171 s each on 8 vCPUs (AMD EPYC, Intel Xeon).", "a search by a learned potential (OrbMol-v2, with a cheap continuum), with single points by B3LYP-D4 in C-PCM water in PySCF (3 atoms): 18 s on 8 vCPUs (AMD EPYC).", "relaxation of the likeliest forms by B3LYP-D4 in C-PCM water, in PySCF, 2 runs (3 to 8 atoms): 17 to 223 s each on 4 vCPUs (AMD EPYC).", "vibrations by B3LYP-D4 in C-PCM water, in PySCF, 4 runs (2 to 8 atoms): 5 to 186 s each on 4 vCPUs (AMD EPYC).", "def2-TZVPD single points in PySCF, in four functionals in SMD water, and in ωB97M-V also in C-PCM and a vacuum, 8 runs (2 to 8 atoms): 5 to 526 s each on 4 vCPUs (AMD EPYC, Intel Xeon).", "a search of outer waters by a learned potential (OrbMol-v2, with a cheap continuum), 2 runs (44 atoms): 772 to 978 s each on 32 vCPUs (AMD EPYC).", "relaxation with outer waters by B3LYP-D4 in C-PCM water, in PySCF, 4 runs (44 atoms): 1,300 to 2,164 s each on 16 vCPUs (AMD EPYC, Intel Xeon).", "a search of outer waters by a learned potential (OrbMol-v2, with a cheap continuum), with a closed-shell stand-in for the centre, 2 runs (44 atoms): 640 to 709 s each on 32 vCPUs (Intel Xeon).", "vibrations with outer waters by B3LYP-D4 in C-PCM water, in PySCF, 2 runs (44 atoms): 1,834 to 2,346 s each on 32 vCPUs (Intel Xeon).", "def2-TZVPD single points in PySCF, in three functionals in SMD water (44 atoms): 1,008 s on 16 vCPUs (AMD EPYC).", "relaxation by B3LYP-D4 in C-PCM water, in PySCF (2 atoms): 17 s on 4 vCPUs (AMD EPYC)."]}